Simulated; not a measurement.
{"formula": "MgTeO4", "space_group": "Pnc2", "property": "spin–orbit splittings at the band edges", "method": {"name": "r²SCAN with spin–orbit coupling", "program": "dft", "known_error": "In our tests on 11 semiconductors with no atom heavier than tellurium, r²SCAN's split-off energies were typically 5% under the measured ones (in Carrier and Wei, arXiv:cond-mat/0403409), while its gaps are usually too narrow, and its spin splittings have had only one test against measurement (Sakano et al., arXiv:1205.3005)."}, "notes": ["The bands, and so the gap, were made self-consistent with spin–orbit coupling, with no atom moved.", "The remaining notes are on the crystal's structure and ground state.", "The gap in r²SCAN is typically 20 to 30% too narrow, by our tests."], "values": {"r²SCAN_gap_without_the_coupling_eV": 2.2, "r²SCAN_gap_with_the_coupling_eV": 2.21, "valence_top_at": "Γ", "conduction_bottom_at": "Γ", "valence_spin_splitting_meV": 0, "valence_spin_splitting_coefficient_α_eV_Å": "under 0.05", "conduction_spin_splitting_meV": 0, "conduction_spin_splitting_coefficient_α_eV_Å": "under 0.05"}, "structure": {"cell": {"a": 5.125, "b": 4.612, "c": 5.567}, "sites": [["Mg", "2a", 0, 0, 0], ["Te", "2b", 0.5, 0, 0.3198], ["O", "4c", 0.1936, 0.2079, 0.2857], ["O", "4c", 0.3392, 0.743, 0.5562]], "relaxed_in": "r²SCAN", "starting_structure": "a calculated one from the Open Quantum Materials Database"}, "ground_state": {"method": "r²SCAN", "program": "dft", "energy_above_hull_meV_per_atom": 21, "magnetic_order": "none"}, "notes_on_the_results": {"notes": ["Without the coupling, the valence edge at Γ has three levels within 278 meV. With it, the second pair of levels there lies 234 meV lower than the first, and the third 279 meV lower. The closest fit to one threefold level has a split-off energy of 26 meV. That doesn't count as a value, since unrelated levels can fit so small an energy by chance.", "Without the coupling, the conduction edge isn't a threefold level that lies clear of the other bands, so it gets no split-off energy.", "Spins at the valence edge: the band's two branches lie within 1 meV of each other. Near Γ they have no splitting that is linear in k, or one with a coefficient under 0.05 eV Å. The fit gives about 0.008, which is too small to be resolved here.", "Spins at the conduction edge: the band's two branches lie within 1 meV of each other. Near Γ they have no splitting that is linear in k, or one with a coefficient under 0.05 eV Å. The fit gives about 0.005, which is too small to be resolved here.", "The remaining notes are on the crystal's structure and ground state.", "The crystal lies 21 meV per atom above another structure of this formula, one from the Materials Project in space group P2/c."]}, "run_times": {"this_property": ["r²SCAN+SOC single point with band energies (12 atoms, 72 k-points, with a search for the band edges over many further k-points): 17 s on 16 vCPUs (AMD EPYC)."]}}